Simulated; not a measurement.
{"formula": "Cu13Al3", "space_group": "Amm2", "property": "Bader charges", "method": {"name": "r²SCAN, with Bader's analysis of the density", "program": "our DFT code", "known_error": "In our tests on over 100 crystals, our DFT code's and VASP's mean charges of an element differed by 0.01 e in the median, and by about 0.3 e at most, in perchlorates, where our DFT code's match a calculation with all the electrons."}, "notes": ["Sites are numbered by element in the order of the structure's list, and are given only where an element's atoms differ by 0.05 e or more.", "A Bader charge is not an oxidation state: in a salt it's usually smaller, and in an alloy it also counts how the atoms share the space.", "Our own script averages the atoms' charges, and gives any maximum of the density on a bond between two like atoms of a non-metal or metalloid to those atoms.", "Electrons between the atoms, as in an electride, count as an atom's unless the density has a maximum there."], "structure": {"cell": {"a": 7.326, "b": 7.141, "c": 7.316}, "sites": [["Cu", "2a", 0, 0, 0.001], ["Cu", "2a", 0, 0, 0.4976], ["Cu", "2b", 0.5, 0, 0], ["Cu", "4c", 0.2495, 0, 0.2437], ["Cu", "4d", 0, 0.245, 0.2486], ["Cu", "4e", 0.5, 0.2433, 0.7432], ["Cu", "8f", 0.2489, 0.2471, 0.4983], ["Al", "2b", 0.5, 0, 0.4806], ["Al", "4c", 0.2419, 0, 0.7549]], "relaxed_in": "r²SCAN", "starting_structure": "a calculated one from the Alexandria database"}, "values": {"mean_charges_e": {"Cu": -0.36, "Al": 1.55}, "charges_of_unlike_sites_e": {"Cu1": -0.32, "Cu2": -0.25, "Cu3": -0.2, "Cu4": -0.15, "Cu5": -0.29, "Cu6": -0.6, "Cu7": -0.45, "Al1": 1.51, "Al2": 1.57}, "mean_basin_volumes_Å3": {"Cu": 13.0, "Al": 7.4}}, "ground_state": {"method": "r²SCAN", "program": "our DFT code", "energy_above_hull_meV_per_atom": 29, "magnetic_order": "none"}, "run_times": {"this_property": ["Our DFT code, r²SCAN single point with Bader charges (16 atoms, 500 k-points): 57 s on 16 vCPUs (Intel Xeon)."]}}